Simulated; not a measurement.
{"formula": "Mn5Pt6Al", "space_group": "Cmmm", "property": "plasma frequency and Fermi velocity", "method": {"name": "r²SCAN", "program": "The DFT code and BoltzTraP2 26.3.1", "known_error": "In our tests on 28 metals, its plasma frequencies missed the measured ones by 13% in the median and were mostly too high, most of all in the magnets Fe and FeSn, at 1.7 and 2.6 times the measured."}, "notes": ["BoltzTraP2 interpolated the bands from 445 irreducible k-points. The sums over the Fermi surface are at 300 K, without spin–orbit coupling, averaged over magnetic domains. The plasma frequency is Drude's, unscreened. All electrons are taken to have one mean free path λ, which isn't calculated. Correlations that make electrons heavier are left out.", "These are the figures of the magnetic order that is given, and can change much with that order.", "The remaining notes are on the crystal's structure and ground state.", "r²SCAN can give a metal moments that are too large, or that the real one lacks, and can choose the wrong order.", "r²SCAN's large moments on Mn made several metals' volumes over 5% too large in our tests."], "caution": "The crystal's structure or ground state is in some doubt; see the notes after the results.", "structure": {"cell": {"a": 4.058, "b": 12.179, "c": 7.145}, "sites": [["Mn", "2a", 0, 0, 0], ["Mn", "4i", 0, 0.3337, 0], ["Mn", "4j", 0, 0.3309, 0.5], ["Pt", "4l", 0, 0.5, 0.2597], ["Pt", "8n", 0, 0.1652, 0.2535], ["Al", "2d", 0, 0, 0.5]], "relaxed_in": "r²SCAN", "starting_structure": "a calculated one from the Alexandria database"}, "values": {"plasma_frequency_eV": 4.31, "rms_fermi_velocity_1e5_m_per_s": 6.46, "resistivity_times_mean_free_path_1e-16_ohm_m2": 17.9, "lowest_plasma_frequency_eV": 3.55, "highest_plasma_frequency_eV": 5.48, "resistivity_times_mean_free_path_along_best_axis_1e-16_ohm_m2": 11.5, "resistivity_times_mean_free_path_along_worst_axis_1e-16_ohm_m2": 25.3}, "ground_state": {"method": "r²SCAN", "program": "dft", "energy_above_hull_meV_per_atom": 20, "magnetic_order": "antiferromagnetic"}, "notes_on_the_results": {"notes": ["The plasma frequency is 5.48 eV along c, 3.62 along a and 3.55 along b, with a root mean square of 4.31. On their own k-mesh, these sums have 0.25 states per eV and atom at the Fermi level.", "The resistivity times λ is 11.5 × 10⁻¹⁶ Ω m² along c, 24.3 along a and 25.3 along b, with a harmonic mean of 17.9.", "The remaining notes are on the crystal's structure and ground state.", "In its magnetic order, a distortion strains the crystal by up to 0.5% and shifts atoms by up to 0.02 Å, which is averaged out in the structure that is given."]}, "run_times": {"this_property": ["r²SCAN single point with band energies, 8 runs (24 atoms, 288 k-points, spin-polarised): from 72 s (bands at 160 k-points) to 3.6 min (bands at 222 k-points) on 16 vCPUs, summing to 19 min.", "BoltzTraP2, band interpolation and Boltzmann transport, 3 runs (24 atoms): from 6 s (16 bands, 70 irreducible k-points) to 14 s (20 bands, 445 irreducible k-points) on 4 vCPUs (AMD EPYC), summing to 29 s.", "Together these used 5.1 vCPU-hours."]}}